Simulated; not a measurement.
{"formula": "Ag3MnBr2F6", "space_group": "C2/m", "property": "magnetocrystalline anisotropy and orbital moments", "method": {"name": "r²SCAN with spin–orbit coupling, by second variation with a local stand-in for r²SCAN's exchange–correlation kernel in the spins' response", "program": "dft", "known_error": "On 20 ferromagnetic metals in our tests, given their measured structures and orders, it had the measured easy direction for 15 and the anisotropy constant within a factor of two for 10, but another order can reverse its sign."}, "notes": ["These values belong to the calculated collinear order, which may well not be the real one, and another order would have others.", "The finest k-mesh has 1,536 points, with 116 empty bands and a smearing of 0.1 eV.", "An element's sites are numbered as they come in the structure.", "The remaining notes are on the crystal's structure and ground state.", "r²SCAN+U can choose the wrong magnetic order, or give one to a crystal that really has none."], "caution": "The crystal's structure or ground state is in some doubt; see the notes after the results.", "values": {"anisotropy_constant_MJ_per_m3": null}, "structure": {"cell": {"a": 12.908, "b": 6.331, "c": 4.901, "beta": 91.59}, "sites": [["Ag", "2a", 0, 0, 0], ["Ag", "4f", 0.25, 0.25, 0.5], ["Mn", "2d", 0, 0.5, 0.5], ["Br", "4i", 0.1936, 0, 0.8842], ["F", "4i", 0.383, 0, 0.2886], ["F", "8j", 0.0588, 0.2932, 0.2951]], "relaxed_in": "r²SCAN+U (U = 1.7 eV on Mn)", "starting_structure": "a calculated one from the Alexandria database"}, "ground_state": {"method": "r²SCAN+U", "program": "dft", "energy_above_hull_meV_per_atom": 9, "magnetic_order": "ferromagnetic", "kind_of_order_is_decided_in_this_method": false}, "notes_on_the_results": {"notes": ["None of the figures below is given as a value, since it is an oxide or a halide that comes out as a metal, which is often false and then spoils the anisotropy.", "Spin–orbit coupling is added to the collinear state by second variation. In r²SCAN the spin moments within atomic spheres are Ag1 −0.22, Ag2 −0.08, Mn 2.44, Br −0.11 μB. This calculation leaves out the U, so its moments and gap differ from the ground state's. The net spin moment gives μ₀M = 0.13 T.", "The easiest direction comes out as [0.90 0 1]. Spins along b cost 0.048 meV per magnetic atom more, and along [−0.15 0 1], the hardest, 0.101. The barrier between the first two is K = 0.0387 MJ/m³, to within about 0.0163 from the k-points and their smearing.", "Orbital moments within atomic spheres, in second variation, with the spins along [0.90 0 1] and then along b, and positive where parallel to the atom's spin: Ag1 0.032 and 0.045; Ag2 0.017 and 0.014; Mn −0.018 and −0.018; Br 0.001 and 0.005 μB.", "The remaining notes are on the crystal's structure and ground state.", "The magnetic order is undecided, since the lowest states are too close to rank with confidence.", "The ground state's Fermi level lies about 0.5 eV below a gap of about 1.4 eV, with 1 hole between them for every 12 atoms.", "The crystal comes out as a metal with its U, which suits insulators: a U favours moments, and an order of charges or orbitals that would open a gap can be missed."]}, "run_times": {"this_property": ["r²SCAN single point with force-theorem magnetic anisotropy, 2 runs (12 atoms, 192 k-points, spin-polarised): 1.7 min and 2.2 min (1,536-point k-mesh for the non-self-consistent bands) on 16 vCPUs.", "pymatgen, Ewald sums of magnetic dipoles: 1 s on 4 vCPUs (AMD EPYC).", "Together these used 63 vCPU-minutes."]}}